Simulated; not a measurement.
{"formula": "V2Ni3Ir4", "space_group": "C2/m", "property": "magnetocrystalline anisotropy and orbital moments", "method": {"name": "r²SCAN with spin–orbit coupling, in the projected form, by second variation, summed by tetrahedra, without the spins' canting", "program": "dft", "known_error": "On 20 ferromagnetic metals in our tests, given their measured structures and orders, it had the measured easy direction for 16 and the anisotropy constant within a factor of two for 10, but another order can reverse its sign. r²SCAN has no unique form for spins that can tilt. On 60 random magnets with small cells, in the DFT code but with smearing, older PAW data and coarser k-meshes, the spin–orbit part in its multicollinear form, which we trust less, differed from the projected form's by a median of 21%, and had the other sign for 6."}, "notes": ["With so heavy an element, second variation can be a third off a self-consistent result.", "The anisotropy is for 0 K, and includes the dipolar energy. We haven't tested the orbital moments against measurements.", "An element's sites are numbered as they come in the structure."], "caution": "The crystal's structure or ground state is in some doubt; see the notes after the results.", "structure": {"cell": {"a": 8.094, "b": 3.771, "c": 7.808, "beta": 105.67}, "sites": [["V", "4i", 0.3309, 0, 0.7821], ["Ni", "2a", 0, 0, 0], ["Ni", "4i", 0.3339, 0, 0.4518], ["Ir", "4i", 0.0055, 0, 0.338], ["Ir", "4i", 0.3372, 0, 0.1133]], "relaxed_in": "r²SCAN", "starting_structure": "a calculated one from the Alexandria database"}, "values": {"anisotropy_constant_MJ_per_m3": 0.45, "anisotropy_energy_meV_per_magnetic_atom": 0.11, "easy_axis": "[−0.80 0 1]", "hard_axis": "b", "direction_is_clear_of_the_k_point_error": true, "spin_magnetisation_T": 0.15, "orbital_moments_μB": {"spins along [−0.80 0 1]": {"V": -0.008, "Ni1": -0.001, "Ni2": 0.011, "Ir1": 0.05, "Ir2": 0.032}, "spins along [1 0 0.93]": {"V": -0.006, "Ni1": 0.003, "Ni2": 0.028, "Ir1": 0.032, "Ir2": 0.029}}}, "ground_state": {"method": "r²SCAN", "program": "dft", "energy_above_hull_meV_per_atom": 66, "magnetic_order": "ferromagnetic"}, "notes_on_the_results": {"notes": ["Spin–orbit coupling is added to the collinear state by second variation. In r²SCAN the spin moments within atomic spheres are V −0.22, Ni1 0.41, Ni2 0.48, Ir1 0.18, Ir2 0.15 μB.", "The easiest direction is [−0.80 0 1]. Spins along [1 0 0.93] cost 0.106 meV per magnetic atom more, and along b, the hardest, 0.775. The barrier between the first two is K = 0.45 MJ/m³, to within about 0.16 from the k-points and how they are summed.", "In meV per magnetic atom, the energy along [1 0 0.93] less that along [−0.80 0 1] is made of +0.184 from spin–orbit coupling in second variation with smearing, −0.078 from removing the smearing and +0.000 from the dipolar fields between the atoms (without a sample's shape). Half the change in each element's spin–orbit energy is V −0.013, Ni +0.054, Ir +0.145. That splits what two elements cause together equally between them, and would add up to the first part if second order were exact.", "Orbital moments are means over a site's atoms, projected on orthogonalised (Löwdin) atomic orbitals, in second variation, and positive where parallel to the atom's spin.", "The anisotropy field 2|K|/M would be 7.6 T and the hardness 5.05, but no field, magnetic hardness or energy product is given as a value where μ₀M is under 0.2 T.", "The dipolar part is summed over the spin density of the run without spin–orbit coupling. It leaves out each atom's field on itself, taking an atom to be all the points that lie nearest to it.", "In its projected form, r²SCAN sees the spin density only along the direction that is being tested, so a tilt of the spins away from that direction has no exchange field. Symmetry lets the spins cant when they lie along some of these directions. The projected form leaves out the energy of that canting, which can exceed the whole anisotropy, and reverse its sign.", "The finest k-mesh has 10,935 points. The directions' energies are summed on it by tetrahedra, which have no smearing but converge more slowly with the k-mesh. The density, the spin and orbital moments and the elements' shares have a Gaussian smearing of 0.1 eV. The PAW data and the cutoff, of 627 eV, are the defaults of the DFT code.", "The remaining notes are on the crystal's structure and ground state.", "DFT often gives a metal weak moments that the real one lacks, so this one's may not be real."]}, "run_times": {"this_property": ["r²SCAN single point (9 atoms, 405 k-points, spin-polarised): 70 s on 8 vCPUs (Intel Xeon).", "NumPy and SciPy, dipolar sum over the spin density: 8 s on 8 vCPUs (Intel Xeon).", "r²SCAN single point with force-theorem magnetic anisotropy, continued from the converged state, 2 runs (9 atoms, 405 k-points, spin-polarised): 11 min (3,240-point k-mesh for the non-self-consistent bands) and 28 min (10,935-point k-mesh for the non-self-consistent bands) on 8 vCPUs (Intel Xeon).", "Together these used 5.4 vCPU-hours."]}}